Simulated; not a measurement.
{"formula": "AlO(OH)", "space_group": "Pmn2_1", "property": "relaxed structure and ground state", "method": {"name": "RPBE", "program": "dft", "in_general": "The crystal is relaxed with density functional theory in a plane-wave PAW code, using RPBE, a GGA functional, with spin. DFT starts from a learned potential's guess (PET-MAD or PET-OMat) where that lies near the starting structure, and from the starting structure too where the guess goes far. A few collinear magnetic orders are tried wherever a moment survives, and the relaxation keeps the starting symmetry unless such an order lowers it. All this is at 0 K, for perfectly ordered crystals, without zero-point energy, spin–orbit coupling, a Hubbard U or long-range dispersion forces."}, "values": {"volume_Å3_per_atom": 7.54, "density_g_per_cm3": 3.3, "formation_energy_eV_per_atom": -2.055, "band_gap_eV": 5.35, "least_direct_gap_eV": 5.41, "magnetic_order": "none"}, "structure": {"cell": {"a": 2.881, "b": 4.332, "c": 4.836}, "sites": [["Al", "2a", 0, 0.2174, 0], ["O", "2a", 0, -0.0009, 0.3391], ["O", "2a", 0, 0.5064, 0.6401], ["H", "2a", 0, 0.3178, 0.5161]], "relaxed_in": "RPBE", "starting_structure": "a measured one from the Crystallography Open Database", "before_relaxation": {"space_group": "Pmn2_1", "cell": {"a": 2.832, "b": 4.224, "c": 4.712}, "sites": [["Al", "2a", 0, 0.2251, 0], ["O", "2a", 0, 0.0013, 0.344], ["O", "2a", 0, 0.5008, 0.647], ["H", "2a", 0, 0.3002, 0.5166]]}}, "measured": ["Measured at an unlisted temperature: a = 2.832 Å, b = 4.224 Å and c = 4.712 Å (Komatsu et al., Physics and Chemistry of Minerals 38, 727, 2011; COD 1544547). That crystal was made under high pressure. The relaxed volume is 7.1% larger. In the measured cell, the relaxed fractional coordinates put every atom within 0.08 Å of its measured place."], "notes_on_the_results": {"notes": ["Relaxed AlO(OH): space group Pmn2_1, 8 atoms in the primitive cell, 7.54 Å³ per atom, 3.30 g/cm³", "Neighbours: Al has 6 O (3 at 1.89, 2 at 1.99 and 1 at 2.14 Å) [AlO₆ octahedron, uneven bonds, angles 84 to 100°]. O1 has 1 H at 1.62 Å on another atom and 3 Al at 1.89 Å. O2 has 1 H at 1.01 Å and 3 Al (2 at 1.99 and 1 at 2.14 Å). H has 1 O at 1.01 Å, and faces 1 O at 1.62 Å (O–H···O 176°). The shortest Al–Al distance is 2.88 Å.", "Formation energy: −2.055 eV per atom, from fcc Al (space group Fm-3m), O₂ molecules and H₂ molecules.", "Magnetism: no moments survive from a start with parallel spins.", "Band gap (RPBE): 5.35 eV, indirect, from the zone-boundary point k = (0, 0.5, 0) to Γ. The least direct gap is 5.41 eV, at Γ. Here k is in the reciprocal axes of the conventional cell."]}, "run_times": {"this_calculation": ["RPBE single point, 2 runs (8 atoms): 4 s (144 k-points, spin-polarised) and 5 s (600 k-points) on 4 vCPUs (AMD EPYC).", "RPBE relaxation (8 atoms, 144 k-points, 8 steps): 9 s on 4 vCPUs (AMD EPYC).", "RPBE single point with band energies, 2 runs (8 atoms, 144 k-points): 4 s (bands at 16 k-points) and 7 s (bands at 177 k-points) on 4 vCPUs (AMD EPYC).", "Together these used 1.9 vCPU-minutes."]}}